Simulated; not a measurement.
{"material": "amorphous Ge₅₀As₁₂Te₃₈", "nominal_atomic_percent": {"As": 12.0, "Ge": 50.0, "Te": 38.0}, "how_its_cells_were_made": "A learned potential (a NEP) cooled 6 melts of about 100 atoms (starting temperature 1200 K) at 0.7 K/ps, under 0.3 GPa, and another, PET-MAD, annealed them. VASP, in r²SCAN+rVV10 without spin, then relaxed each glass's atoms and volume at 0 K. The melts were cooled under a load, which was chosen to bring six trial glasses near their measured densities. So fast a quench leaves more disorder than a real glass has, and the composition may really crystallise or unmix.", "cell": "Number 2 of 6. One cell's values scatter about the glass's.", "atoms_in_the_cell": {"As": 12, "Ge": 50, "Te": 38}, "structure": {"method": "A learned potential's quench, last relaxed in r²SCAN+rVV10 by our DFT code.", "cubic_cell_side_angstrom": 14.227, "positions_angstrom": {"As": [[12.43, 3.25, 0.0], [9.0, 2.25, 7.53], [8.23, 5.29, 10.23], [7.63, 4.42, 2.35], [6.41, 6.46, 3.02], [12.32, 10.11, 11.22], [8.16, 10.66, 10.02], [9.08, 7.95, 12.42], [6.71, 3.06, 7.25], [7.74, 2.19, 12.98], [12.89, 3.67, 2.43], [9.47, 9.8, 2.28]], "Ge": [[4.43, 5.54, 8.82], [5.92, 2.17, 11.21], [0.95, 5.32, 4.99], [5.38, 2.54, 3.98], [3.32, 12.21, 8.18], [0.51, 6.95, 8.77], [9.52, 5.77, 1.53], [9.8, 4.31, 8.6], [0.49, 5.36, 2.47], [11.46, 10.23, 0.84], [7.92, 9.18, 6.04], [13.93, 13.06, 6.1], [0.86, 2.72, 10.53], [4.28, 7.13, 6.72], [4.51, 13.07, 3.53], [3.73, 9.27, 10.18], [8.81, 7.98, 0.68], [1.53, 10.77, 13.79], [6.5, 3.86, 0.22], [6.3, 3.97, 9.55], [13.79, 0.51, 9.75], [12.53, 8.74, 13.32], [9.75, 5.68, 4.94], [4.01, 5.96, 2.9], [0.49, 4.38, 8.6], [12.45, 8.45, 9.22], [9.22, 3.87, 12.04], [5.95, 0.7, 7.5], [12.15, 13.79, 2.68], [12.65, 5.67, 10.76], [11.68, 12.19, 8.66], [4.91, 1.97, 0.48], [2.6, 5.07, 1.01], [14.11, 12.56, 13.1], [11.01, 14.04, 12.42], [11.45, 5.59, 3.1], [4.91, 9.53, 1.57], [6.86, 7.47, 9.09], [9.23, 12.49, 8.82], [3.98, 10.86, 13.86], [9.07, 0.12, 4.05], [9.89, 10.17, 11.68], [12.64, 12.75, 10.99], [6.4, 7.67, 0.91], [11.26, 6.79, 12.55], [12.99, 12.11, 1.08], [10.6, 4.85, 13.84], [2.76, 0.09, 12.09], [4.27, 9.42, 5.24], [2.07, 13.86, 2.21]], "Te": [[6.96, 6.57, 6.5], [5.32, 9.72, 8.16], [6.3, 10.68, 3.52], [5.45, 9.67, 12.05], [6.47, 0.47, 2.53], [11.16, 6.04, 7.22], [1.49, 0.02, 7.97], [0.87, 8.3, 13.43], [7.65, 13.07, 6.71], [5.27, 14.15, 9.93], [13.92, 3.45, 6.28], [9.87, 2.53, 5.09], [0.99, 11.27, 2.19], [2.99, 3.38, 8.37], [2.94, 8.38, 2.95], [4.04, 0.72, 5.61], [0.01, 4.62, 12.73], [0.07, 0.61, 3.87], [11.36, 3.22, 10.47], [8.98, 0.07, 10.7], [12.1, 0.37, 7.6], [13.14, 7.5, 2.43], [9.73, 11.87, 13.67], [11.08, 12.41, 4.57], [3.05, 2.66, 2.25], [12.87, 10.3, 7.29], [5.72, 6.04, 13.19], [10.18, 8.57, 4.55], [9.27, 8.74, 8.56], [1.85, 10.98, 10.12], [10.3, 1.12, 1.72], [2.44, 11.28, 5.74], [3.57, 4.82, 5.26], [3.58, 2.72, 12.37], [4.69, 13.37, 13.89], [0.85, 0.59, 14.08], [0.86, 7.65, 6.19], [2.75, 6.77, 10.51]]}}, "density": {"method": "The volume that VASP's r²SCAN+rVV10 gave after the learned potential's quench.", "known_error": "It was about 4% under the measured density in 32 chalcogenide glasses and films.", "g_per_cm3": 5.41}, "thermal_conductivity": {"method": "Calculated by the harmonic theory of Allen and Feldman, in r²SCAN+rVV10 without spin, by our plane-wave PAW DFT code. That relaxed the cell's atoms again at its volume, to 0.003 eV/Å, and found its force constants by perturbation theory, at 300 eV and Γ. They were interpolated to 4×4×4 wavevectors. The long-ranged forces of the Born charges are left out in this cell, where the filled and empty levels at that k-point, which may be a defect's, lie within 0.5 eV, and the levels there are smeared by 0.05 eV. A mode's diffusivity sums its couplings to the others by the heat flux, and we gave that sum's delta function a Gaussian's standard deviation of 0.39 meV, which is four spacings of the lower half of the modes. The modes have Bose–Einstein statistics, and the structure is frozen at every temperature. Anharmonicity, the long free paths of sound waves, any electrons' heat and a film's interfaces are left out.", "known_error": "It usually reads low, and it failed its check on changes. For about 35 chalcogenide glasses and films at room temperature, it gave a median of about 0.75 of the measured value, and 0.6 to 1.15 for eight in ten. Most bulk selenides read about 0.7, as did Ge₂Sb₂Te₅, the best-measured film, while one laboratory's films and two Te-rich glasses mostly read high. It followed the changes among bulk Ge–Ga–Se glasses, but among like tellurides it did worse than assuming none. Other temperatures are unchecked, and many such glasses soften or crystallise below 600 K.", "at_300_k_w_per_m_k": 0.173, "along_x_y_and_z_at_300_k_w_per_m_k": [0.172, 0.165, 0.181], "by_temperature_w_per_m_k": {"100 K": 0.157, "150 K": 0.166, "200 K": 0.17, "250 K": 0.172, "300 K": 0.173, "400 K": 0.174, "500 K": 0.174, "600 K": 0.175}}, "run_times": ["r²SCAN+rVV10 relaxation, perturbation theory and Allen–Feldman sums in our DFT code (100 atoms): 905 s on 16 vCPUs (AMD EPYC)."]}